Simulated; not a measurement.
{"formula": "GaAsO4", "space_group": "C222_1", "property": "band gap under pressure", "method": {"name": "r²SCAN, from cells of slightly less and more volume with the shape and atoms relaxed, at 0 K", "program": "dft", "known_error": "In our tests of r²SCAN on nine mostly stiff crystals without moments, the gap's dE/d ln V was on average 1.0 eV from the measured one and its dE/dP 7 meV per GPa, though a soft crystal's error per GPa can be many times that."}, "notes": ["The remaining notes are on the crystal's structure and ground state.", "A real form can lie above another if it is made at high pressure or temperature. DFT can also misrank two forms, as r²SCAN puts rutile above anatase, and hcp Co above bcc.", "The gap in r²SCAN is typically 20 to 30% too narrow, by our tests."], "caution": "Some of these results are doubtful; see the notes after them.", "structure": {"cell": {"a": 7.045, "b": 7.067, "c": 7.144}, "sites": [["Ga", "4a", 0.1755, 0, 0], ["As", "4b", 0, 0.3291, 0.25], ["O", "8c", 0.0215, 0.2025, 0.0515], ["O", "8c", 0.1922, 0.4671, 0.282]], "relaxed_in": "r²SCAN", "starting_structure": "a calculated one from the Materials Project"}, "values": {"gap_slope_with_pressure_meV_per_GPa": -0.1, "gap_slope_with_log_volume_eV": 0.0, "least_direct_gap_slope_with_log_volume_eV": 0.0, "hydrostatic_bulk_modulus_GPa": 18.2}, "ground_state": {"method": "r²SCAN", "program": "dft", "energy_above_hull_meV_per_atom": 13, "band_gap_eV": 4.16, "magnetic_order": "none"}, "notes_on_the_results": {"notes": ["With 2% less and more volume (steps of 0.02 in ln V), and the shape and atoms relaxed, the pressure changes by +0.38 and −0.35 GPa, which is a bulk modulus of 18.2 GPa. Each 1% of volume changes a by 0.38%, b by 0.30% and c by 0.32%.", "The r²SCAN gap changes by −2 meV when squeezed and by −2 meV when stretched, so dE/d ln V is 0.00 eV and dE/dP is −0.1 meV per GPa. The two sides differ, so that slope is rough.", "The gap stays direct, so the least direct gap has nearly the same slope.", "A slope of under 1 eV in the volume is within the method's error, so even its sign is unsure.", "The remaining notes are on the crystal's structure and ground state.", "The crystal lies 13 meV per atom above another structure of this formula, a measured one (COD 1518033) in space group P3_121."]}, "run_times": {"this_property": ["r²SCAN relaxation in a fixed cell, 8 runs (12 atoms, 216 k-points): from 11 s (2 steps) to 19 s (5 steps) on 16 vCPUs (AMD EPYC), summing to 1.9 min.", "r²SCAN single point with band energies, 3 runs (12 atoms, 72 k-points): from 15 s (bands at 40 k-points) to 21 s (bands at 42 k-points) on 4 vCPUs (AMD EPYC), summing to 51 s.", "Together these used 34 vCPU-minutes."]}}